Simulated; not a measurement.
{"formula": "Rb3Au7", "space_group": "Cmmm", "property": "surface energy and work function", "of": {"face": "(0 0 1)", "termination": "half a plane of Rb2Au, with 2 Au at 2.22 Å beneath it as cut"}, "method": {"name": "r²SCAN on a slab", "program": "dft", "known_error": "In our r²SCAN tests, work functions were 0.2 eV too low on average and up to 0.7 (37 faces of 16 crystals), and five elements' mean surface energies within 21% of measurement; compounds' are untested."}, "notes": ["The surface stress is rough: in our test on one face of a metal, it went from 0.8 to 1.9 N/m with the mesh and the thickness.", "The cut leaves half of one plane on each side, and a face that ends in a whole plane can have very different values.", "The cut breaks 26.5 Rb–Au (3.65 to 4.08 Å), 10.6 Rb–Rb (3.65 to 4.26 Å) and 5.3 Au–Au (2.65 Å) bonds per nm², for the two new faces together.", "The slab is bare and stoichiometric. A learned potential (PET-OMat) chose its cut and starting positions, from which r²SCAN relaxed it. A reconstruction may have been missed, and no other thickness was tried.", "The values leave out spin–orbit coupling."], "structure": {"cell": {"a": 5.613, "b": 13.428, "c": 7.308}, "sites": [["Rb", "2a", 0, 0, 0], ["Rb", "4j", 0, 0.1631, 0.5], ["Au", "2c", 0.5, 0, 0.5], ["Au", "4e", 0.25, 0.25, 0], ["Au", "8n", 0, 0.3919, 0.1966]], "relaxed_in": "r²SCAN", "starting_structure": "a measured one from the Crystallography Open Database", "slab": {"atoms": 40, "thickness_A": 14.6, "surface_cell": {"a": 5.61, "b": 13.43, "gamma": 90.0}}}, "values": {"surface_energy_J_per_m2": 0.53, "work_function_eV": 2.83, "tensile_surface_stress_averaged_over_directions_N_per_m": 0.6, "outer_atoms_move_out_from_slab_middle_A": {"Rb": -0.29, "Au": 0.1}}, "ground_state": {"method": "r²SCAN", "program": "dft", "energy_above_hull_meV_per_atom": 0, "magnetic_order": "none"}, "run_times": {"this_property": ["The learned potential PET-OMat, first guess at the structure, which DFT may not use (10 atoms): 7 s on 4 vCPUs (Intel Xeon).", "The learned potential PET-OMat, screening and relaxations of candidate slabs, 3 runs (at most 112 atoms): from 73 s (1 face) to 6.6 min (12 faces) on 16 vCPUs (AMD EPYC), summing to 9.4 min.", "r²SCAN relaxation in a fixed cell, 5 runs (cell with vacuum): from 30 s (20 atoms, 35 k-points, 4 steps) to 2.3 min (60 atoms, 15 k-points, 4 steps) on 16 vCPUs, summing to 5.9 min.", "r²SCAN single point, 10 runs: from 22 s (10 atoms, 800 k-points) to 1.8 min (60 atoms, 32 k-points, cell with vacuum) on 16 vCPUs (AMD EPYC), summing to 10 min.", "Together these used 6.8 vCPU-hours.", "These runs were for 5 cuts of its faces together."]}}